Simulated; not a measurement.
{"formula": "MgIr3", "space_group": "Imm2", "property": "optical response and colour of a metal", "method": {"name": "r²SCAN", "program": "dft", "known_error": "In our tests on 21 metals, its reflectance near 633 nm missed the measured one by 4 percentage points in the median, but by 19 to 28 in copper, TiN and AuAl₂, and in an earlier test by 38 in VN."}, "notes": ["The spectrum is that of independent particles, without local fields or spin–orbit coupling. The free electrons' damping isn't calculated, but taken as 0.1 eV. The transitions between bands are smeared by 0.1 eV, and their lifetimes, which would smooth peaks and dips, are left out.", "A reflectance is a flat surface's at normal incidence, and the colour is that of its mirror reflection in daylight. They and ε are means over polarisations. The film is free-standing and has that mean ε, and the sunlight is AM1.5G. The sphere is far smaller than the wavelength, and a value for a range is a mean over photon energy.", "The lowest plasmon is taken as the first energy at which ε₁ rises through zero with an ε₂ under 2, or under 5 if that zero is sharp."], "values": {"unscreened_plasma_energy_of_free_electrons_eV": 5.79, "least_unscreened_plasma_energy_over_polarisations_eV": 3.84, "polarisation_of_plasmon_and_onset": "along a", "lowest_plasmon_eV": null, "interband_onset_eV": null, "reflectance_percent": {"450 nm": 63, "550 nm": 62, "633 nm": 64, "650 nm": 65}, "permittivity_at_633_nm": {"ε1": -5.9, "ε2": 30}, "interband_ε2": {"0.5 eV": 52, "0.75 eV": 49, "1 eV": 44, "1.25 eV": 43, "1.5 eV": 46, "2 eV": 29, "3 eV": 21, "5 eV": 6.8}, "plasmonic_quality_−ε1/ε2_at_633_nm": 0.2, "colour_CIELAB": {"L*": 83, "a*": 1, "b*": 0, "C*": 1}, "sunlight_absorbed_by_an_opaque_piece_percent": 33, "daylight_through_a_10_nm_film_percent": 14, "width_of_hyperbolic_range_eV": 0.0, "absorption_of_a_small_sphere_in_water_um2_per_um3": {"400 to 700 nm": 9.8, "700 to 1350 nm": 3.1}, "mean_interband_ε2_from_800_to_2500_nm": 46}, "structure": {"cell": {"a": 2.748, "b": 8.797, "c": 4.761}, "sites": [["Mg", "2a", 0, 0, 0], ["Ir", "2b", 0, 0.5, 0.0154], ["Ir", "4d", 0, 0.2444, 0.3267]], "relaxed_in": "r²SCAN", "starting_structure": "a calculated one, made by putting other elements into a structure from the Materials Project or the Crystallography Open Database and relaxing it with the learned potential PET-OMat"}, "ground_state": {"method": "r²SCAN", "program": "dft", "energy_above_hull_meV_per_atom": 0, "magnetic_order": "none"}, "notes_on_the_results": {"notes": ["The free electrons' plasma energy is 5.79 eV (7.4 along a, 3.8 along b and 5.5 along c). The plasmon is given for light polarised along a, where the crystal conducts best. That polarisation's ε₁ first rises through zero at 6.79 eV, but with an ε₂ of 4.1 that is too damped to count as a plasmon. With such a loss a zero counts only if its width is under a fifth of its energy, and this one's width is 3.26 eV. That polarisation has no plasmon up to 24 eV.", "For light polarised along a, the ε₂ of the transitions between bands is already over 1 at 0.3 eV, the lowest energy that is looked at, so no onset is given.", "At 633 nm, depending on the polarisation, it reflects 68% along a, 62% along b and 61% along c, a contrast of 7 points.", "The absorption of a small sphere of it in water has no strong, clear peak between 0.5 and 5 eV, but rises to 78 μm² per μm³ by 5 eV. The sphere's plasmon needs ε₁ near −3.5 and a small ε₂.", "From 0.38 eV to 1.70 eV, ε₁ is negative for one polarisation and positive for another, and that is the widest of several such stretches. But to count as hyperbolic it has to be larger in size than ε₂ in both, and no such range is 0.05 eV wide. Within that stretch it comes nearest at 0.68 eV, where ε is −75 + 61i along a, 22 + 70i along b and −34 + 46i along c."]}, "run_times": {"this_property": ["r²SCAN single point with independent-particle optics (4 atoms, 1,080 k-points, 34 empty bands, k·p interpolation between the k-points): 8.7 min on 4 vCPUs (AMD EPYC)."]}}